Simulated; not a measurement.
{"property": "adsorption energy", "adsorbate": "WOCl4", "adsorbate_name": "tetrachlorooxotungsten", "adsorbate_formula": "Cl4OW", "surface": "bare NiAl(110)", "series": ["Adsorption of compounds of W on bare NiAl(110), changing the ligands", "Adsorption of WOCl4 on bare silicides and aluminides, changing the compound"], "definition": "The energy of the slab with one adsorbate, less those of the relaxed clean slab and the free adsorbate, so that a negative one means binding. It has no zero-point, thermal or spin–orbit term.", "method": "Plane-wave PAW DFT, with a dipole correction and Gaussian smearing of 0.2 eV, extrapolated to none. r²SCAN+rVV10 relaxed the slabs at a cutoff of 570 eV with a shifted 2×2 mesh, and their energies are single points with a Γ-centred 3×3 mesh. rev-vdW-DF2 and vdW-DF2 each relaxed the lowest structure and its references again, with no search of its own (so a looser form may be lower in it) and with the slab scaled to its own lattice, at 510 eV (570 for vdW-DF2). The free adsorbate is in a box, at Γ with 0.01 eV of smearing. The DFT code's cutoffs are the middle of a smooth edge, and its single points have its search for lower electronic states. Its runs with the adsorbate are spin-polarised, with a free moment.", "slab": "The slab was cut from the bulk crystal, with 4 atomic layers. The lowest 2 are held at the bulk's places. Its cell has 32 Ni and 32 Al, and one adsorbate on one side, which is 1.08 per nm².", "search": "The learned potential PET-MAD with D3 and another learned potential proposed poses from 208 starts and 48 further moves. DFT took a few steps in 10 trials, and went on to relax 2. The search was for the whole molecule, and didn't look for its reactions, whose products may lie much lower. Starts were put in contact, so a barrier may lie between the gas and a structure here.", "known_errors": "Against 16 measured energies of NH₃ and small organic molecules on Cu, Ag, Au and Pt, r²SCAN+rVV10 failed our check. It missed them by 0.22 eV on average (31% of their mean), always binding too strongly, and changes between like cases by 0.22 eV (42%). The other methods' errors in the energies were 11% in rev-vdW-DF2, 34% in vdW-DF2 and 55% in RPBE (4 cases). None of those adsorbates had Cl or W. Against the RPA on its own structures, on Cu, Ru, Mo and TiN, r²SCAN+rVV10 bound molecules more strongly by 0.42 eV on average (44%, in 38 cases), and atoms and radicals by 0.45 eV (12%, in 17). rev-vdW-DF2 did so by 21% and 13%. In 70 random cases, two searches that were at least as thorough as this one differed by over 0.05 eV in five (by up to 1.2 eV, or about 50%), and in a sixth only one of them found a minimum with the molecule whole. So a lower structure is missed in a few per cent or more. In 25 cases, 1.3 to 2 times the area moved the energy by 0.02 eV on average (1%), and 0.19 at most. On ten metallic faces two more held layers moved CO's and O's energies by 0.06 eV on average (2%), and by 0.13 at most.", "doubts": ["Some of these results are doubtful; see the notes after them."], "adsorption_energy_eV": {"r²SCAN+rVV10": -2.51, "rev-vdW-DF2": -2.28, "vdW-DF2": -1.56}, "agreement": "The 3 functionals agree on the sign. They span 0.95 eV, or 38% of r²SCAN+rVV10's value.", "in_r²SCAN+rVV10": {"geometry": {"about": "A bond here is a distance within 0.4 Å of the sum of two covalent radii, or 0.3 Å with H.", "binding": "Its W is bonded to 1 Ni of the surface; 3 of its Cl are each bonded to 1 Al of the surface; its O is bonded to 1 Al of the surface.", "bonds_to_the_surface": {"adsorbate W (which had bonds to 4 Cl and 1 O) to surface Ni": {"ang": [2.51], "bond_index_ICOBI": [0.46]}, "adsorbate Cl (which had bonds to 1 W) to surface Al": {"ang": [2.27, 2.35, 2.4], "bond_index_ICOBI": [0.58, 0.48, 0.43]}, "adsorbate O (which had bonds to 1 W) to surface Al": {"ang": [1.92], "bond_index_ICOBI": [0.42]}}, "height_of_its_lowest_O_over_the_outermost_Al_and_Ni_ang": 2.1, "its_most_changed_bonds_free_and_adsorbed_ang": {"W–Cl": [[2.286, 2.725], [2.286, 2.435], [2.286, 2.408], [2.286, 2.323]], "W–O": [[1.672, 1.757]]}, "largest_move_in_the_slab_but_for_H_ang": {"Al": 0.16}, "shortest_distance_to_its_periodic_images_ang": 5.17}, "parts_of_the_energy_eV": {"straining_the_slab": 0.31, "straining_the_adsorbate": 3.12, "between_its_periodic_images_without_the_slab": -0.01, "joining_the_two_in_those_shapes": -5.93}, "rVV10's_term_within_the_whole_eV": -0.63, "bader_charges_e": {"net_on_the_adsorbate's_atoms": -1.78, "at_its_closest_bonds_before_and_after": {"adsorbate W (which had bonds to 4 Cl and 1 O)": [2.61, 2.02], "surface Ni": [-1.81, -2.01], "adsorbate O (which had bonds to 1 W)": [-0.73, -1.14], "adsorbate Cl (which had bonds to 1 W)": [-0.47, -0.77]}}, "dipole_of_the_free_adsorbate_debye": 0.61, "work_function_clean_and_covered_eV": [4.87, 5.53], "d_band_centre_of_the_clean_site_from_the_fermi_level_eV": {"Ni": -1.65}, "moments_muB": {"free_adsorbate": 0.0, "clean_slab": 0.0, "slab_with_the_adsorbate": 0.7, "of_which_on_the_adsorbate_by_hirshfeld": 0.67}, "vibrations": {"about": "Harmonic and unscaled. The slab is fixed but for atoms bonded to the adsorbate (unless 6.5 or more times as heavy as their partner), so some modes are partly the slab's. The zero-point change is with all of it fixed. The adsorbed list has only modes with over 12% of their kinetic energy on the adsorbate, so it may lack the Ni–W and Al–Cl stretching against the surface, in which mostly the slab's lighter atom moves. Modes against the surface are rough, and those under 100 cm⁻¹ aren't listed.", "free_per_cm": [1059, 404, 388, 385, 325, 263, 263, 227, 160, 157, 157], "adsorbed_per_cm": [830, 417, 373, 350, 323, 303, 271, 264, 262, 256, 253, 250, 236, 223, 199, 181, 174, 161, 156, 143, 132, 110], "change_of_zero_point_energy_on_adsorption_eV": 0.0}, "other_relaxed_structures": [{"binding": "Its W is bonded to 1 Al and 2 Ni of the surface; its O is bonded to 1 Al of the surface; 1 of its Cl is bonded to 1 Ni of the surface; 2 of its Cl are each bonded to 1 Al of the surface.", "closest_bonds": ["adsorbate W (which had bonds to 4 Cl and 1 O) to surface Ni, 2.46 Å", "adsorbate O (which had bonds to 1 W) to surface Al, 1.87 Å"], "spin": "Unlike the main structure, this one was calculated without spin, and wasn't tested for a magnetic state.", "energy_from_the_same_zero_eV": -2.27}], "structure": {"about": "In Å, from the slab's nearest atom, with z along the outward normal.", "cell_ang": [[11.43, 0.0, 0.0], [-5.715, 8.082, 0.0], [0.0, 0.0, 27.0]], "adsorbate": ["W 1.15 -1.77 2.12", "O -0.04 -0.50 1.85", "Cl 3.14 -3.62 2.20", "Cl 1.50 -2.04 4.40", "Cl -0.29 -3.69 2.33", "Cl 2.97 -0.16 2.29"], "nearest_atoms_of_the_slab": ["Al 0.00 0.00 0.00", "Al 2.91 -4.07 -0.01", "Al 2.91 -0.02 -0.05", "Al 0.02 -4.05 -0.03", "Ni 1.48 -2.06 -0.35", "Ni -1.48 -2.04 -0.42", "Ni 4.42 -2.04 -0.40", "Al -2.86 0.01 -0.17", "Al 5.80 -4.08 -0.18", "Al -2.86 -4.08 -0.19", "Ni -1.38 2.00 -0.39", "Ni 1.45 1.98 -0.40", "Ni 4.34 2.00 -0.39", "Al 5.79 0.00 -0.17"]}}, "as_the_other_functionals_relaxed_it": {"rev-vdW-DF2": {"lattice_longer_by_percent": 0.8, "bond_from_its_W_to_Ni_ang": 2.48}, "vdW-DF2": {"lattice_longer_by_percent": 2.8, "binding": "Its W is bonded to 1 Ni of the surface; its O is bonded to 1 Al of the surface; 3 of its Cl are each bonded to 1 Al of the surface.", "bond_from_its_W_to_Ni_ang": 2.65}}, "orbital_levels_from_the_vacuum_eV": {"about": "An empty level within 1.2 eV of the vacuum is left out.", "r²SCAN+rVV10": {"free_adsorbate": {"highest_filled": -7.93, "lowest_empty": -5.57}}}, "notes_on_the_results": {"doubts": ["It counts as whole, but has 1 W–Cl bond stretched by over 18%, and so has gone part of the way to a reaction."]}, "runs_below": "They are those on the slab with its adsorbate, and any that ran out of memory. The references' had like inputs, and are left out with their warnings. The first steps were stopped after six on purpose, which the DFT code can call a failure.", "run_times": ["relaxations with a learned potential, and not DFT (70 atoms): 12 s on one shared H100.", "search for poses with the learned potential PET-MAD-S 1.6.0 and D3 (70 atoms): 425 s on 16 vCPUs (Intel Xeon).", "r²SCAN+rVV10 first steps from several poses in the DFT code, 3 runs (70 atoms): 207 to 652 s each on 8 vCPUs (AMD EPYC, Intel Xeon).", "r²SCAN+rVV10 forces at displaced structures, for vibrations, in the DFT code (70 atoms): 8,766 s on 8 vCPUs (Intel Xeon).", "r²SCAN+rVV10 single point, 2 runs (70 atoms): 776 to 1,734 s each on 16 vCPUs (Intel Xeon).", "r²SCAN+rVV10 relaxation (70 atoms): 635 s on 8 vCPUs (Intel Xeon).", "r²SCAN+rVV10 single point (70 atoms): 187 s on 8 vCPUs (AMD EPYC).", "rev-vdW-DF2 relaxation (70 atoms): 332 s on 8 vCPUs (AMD EPYC).", "rev-vdW-DF2 single point (70 atoms): 59 s on 8 vCPUs (AMD EPYC).", "vdW-DF2 relaxation (70 atoms): 429 s on 8 vCPUs (Intel Xeon).", "vdW-DF2 single point (70 atoms): 408 s on 16 vCPUs (AMD EPYC).", "run in the DFT code that needed more memory: 1,655 s on 8 vCPUs (Intel Xeon).", "r²SCAN+rVV10 forces at displaced structures, for vibrations, in the DFT code (70 atoms): 4,232 s on 16 vCPUs (Intel Xeon)."]}